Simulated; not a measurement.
{"formula": "AgGa3As2Se2", "space_group": "P-4m2", "property": "elastic stiffness", "method": {"name": "r²SCAN, from the stresses under strains of about 1% with the atoms relaxed, at 0 K", "program": "dft", "known_error": "In our tests of r²SCAN on semiconductors and insulators without moments, the bulk modulus was typically 6% from the measured one (167 crystals), and the shear modulus 4%, mostly too high (57)."}, "notes": ["The constants are the independent ones, in Voigt's notation, with x along a and y in the plane of a and b.", "The first three moduli are a polycrystal's, as Hill's means of Reuss's and Voigt's bounds, and they give the sound speeds and the Debye temperature. The hydrostatic bulk modulus is a single crystal's, in the limit of zero pressure. The minimum conductivity is Cahill's estimate of what vibrations alone would carry in the same solid fully disordered, at high temperature, and isn't the crystal's.", "An elastically stable crystal can still have unstable vibrations.", "The remaining notes are on the crystal's structure and ground state.", "r²SCAN puts Cu's and Ag's filled d levels too high, so such a compound's gap is typically 0.6 to 1.1 eV too narrow, and can close."], "values": {"bulk_modulus_GPa": 63.7, "shear_modulus_GPa": 28.4, "young_modulus_GPa": 74.1, "poisson_ratio": 0.31, "elastically_stable": true, "elastic_constants_GPa": {"C11": 115, "C12": 25.3, "C13": 49.0, "C33": 96.2, "C44": 29.7, "C66": 20.0}, "density_g_per_cm3": 5.44, "hydrostatic_bulk_modulus_GPa": 63.7, "bulk_modulus_bounds_GPa": [63.7, 63.7], "shear_modulus_bounds_GPa": [27.3, 29.5], "universal_anisotropy_index": 0.41, "bulk_over_shear_modulus": 2.25, "young_moduli_along_x_y_z_GPa": [90.5, 90.5, 62.1], "linear_compressibilities_along_x_y_z_per_TPa": [5.4, 5.4, 4.9], "longitudinal_sound_speed_km_per_s": 4.32, "transverse_sound_speed_km_per_s": 2.28, "mean_sound_speed_km_per_s": 2.55, "debye_temperature_K": 264, "minimum_lattice_thermal_conductivity_W_per_m_K": 0.6}, "structure": {"cell": {"a": 3.992, "c": 11.979}, "sites": [["Ag", "1a", 0, 0, 0], ["Ga", "1d", 0, 0, 0.5], ["Ga", "2f", 0.5, 0.5, 0.2637], ["As", "2g", 0, 0.5, 0.3815], ["Se", "2g", 0, 0.5, 0.855]], "relaxed_in": "r²SCAN", "starting_structure": "a calculated one, made by putting other elements into a structure from the Materials Project or the Crystallography Open Database and relaxing it with the learned potential PET-OMat"}, "ground_state": {"method": "r²SCAN", "program": "dft", "energy_above_hull_meV_per_atom": 16, "magnetic_order": "none"}, "run_times": {"this_property": ["r²SCAN relaxation in a fixed cell for the elastic constants, 2 runs (8 atoms, 1,734 k-points, 6 steps): 3.0 to 3.8 min each on 16 vCPUs (AMD EPYC).", "r²SCAN relaxation in a fixed cell for the elastic constants, 2 runs (8 atoms, 1,734 k-points, 3 steps): 4.8 to 7.9 min each on 4 vCPUs.", "r²SCAN relaxation in a fixed cell for the elastic constants (8 atoms, 1,734 k-points, 2 steps): 7 s on one H100 GPU.", "r²SCAN single point for the elastic constants (8 atoms, 1,734 k-points): 67 s on 4 vCPUs (Intel Xeon 6975P-C).", "Together these used 2.7 vCPU-hours and 7 s of an H100."]}}